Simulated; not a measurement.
{"formula": "ZnAlSb2", "space_group": "I-42d", "property": "relaxed structure and formation energy", "method": {"name": "r²SCAN+rVV10", "program": "our DFT code"}, "notes": ["A learned potential took the relaxation's first steps, and DFT finished it. No distortion of lower symmetry was looked for, except any that an order of spins or orbitals brings, so the crystal may be unstable against one.", "The values with spin–orbit coupling rest on a further run, with no atom moved. All the others leave it out. In our tests on six compounds, our DFT code and VASP differed by 0.01 eV per atom on average in the coupling's effect on the formation energy.", "The hull is built from a list of measured and predicted phases of these elements, in the same method. Most of those were relaxed by a learned potential and then loosely by DFT, which in a few left the potential's cell as it was.", "The states at the Fermi level are averaged over about 0.1 eV.", "The formation energy is relative to hcp Zn, fcc Al and rhombohedral Sb.", "Our list of phases has no other structure of this formula, so none was compared."], "values": {"formation_energy_eV_per_atom": -0.039, "energy_above_hull_meV_per_atom": 108, "cohesive_energy_eV_per_atom": 2.79, "band_gap_eV": 0.0, "states_at_fermi_level_per_eV_per_atom": 0.59, "unenhanced_sommerfeld_coefficient_mJ_per_K2_per_mol_of_atoms": 1.38, "density_g_per_cm3": 4.93, "volume_Å3_per_atom": 28.28, "magnetic_order": "none", "formation_energy_with_spin_orbit_eV_per_atom": -0.049, "band_gap_with_spin_orbit_eV": 0.0, "states_at_fermi_level_with_spin_orbit_per_eV_per_atom": 0.51, "dimensions_of_bonding": 3, "is_polar": false, "nearest_neighbours_Å": {"Zn–Sb": 2.62, "Al–Sb": 2.66}, "neighbours": {"Zn": "4 Sb at 2.62 Å [tetrahedron]", "Al": "4 Sb at 2.66 Å [tetrahedron]", "Sb": "2 Zn at 2.62 Å and 2 Al at 2.66 Å"}, "lowest_mixture_of_other_formulas": [{"formula": "AlSb", "space_group": "F-43m", "share_of_atoms": 0.5, "formation_energy_eV_per_atom": -0.238, "structure_is_from": "the Materials Project"}, {"formula": "ZnSb", "space_group": "Pbca", "share_of_atoms": 0.5, "formation_energy_eV_per_atom": -0.055, "structure_is_from": "the Materials Project"}], "energy_above_that_mixture_meV_per_atom": 108}, "structure": {"cell": {"a": 6.143, "c": 11.993}, "sites": [["Zn", "4a", 0, 0, 0], ["Al", "4b", 0, 0, 0.5], ["Sb", "8d", 0.2436, 0.25, 0.125]], "relaxed_in": "r²SCAN+rVV10", "before_relaxation": {"source": "a calculated one from the Alexandria database", "space_group": "I-42d", "cell": {"a": 6.242, "c": 12.137}, "sites": [["Zn", "4a", 0, 0, 0], ["Al", "4b", 0, 0, 0.5], ["Sb", "8d", 0.2453, 0.25, 0.125]]}}, "notes_on_the_results": {"notes": ["No lower state came from starting with parallel or opposed spins."], "on_the_method": {"known_error": "On compounds with a large volume per atom in our tests, it missed measured formation enthalpies by 0.06 eV per atom and volumes by 1.7% on average. Its competing phases and elements may have used any of our builds. Put on one zero, their energies agreed within 0.13 meV per atom in nine of ten, but about one magnetic run in fifty ended in another state."}}, "run_times": {"relaxation_and_ground_state": ["The learned potential PET-MAD, first guess at the structure, which DFT may not use (8 atoms): 14 s on 4 vCPUs (AMD EPYC).", "Our DFT code, r²SCAN+rVV10 single point, 7 runs (8 atoms): from 5 s (147 k-points, light settings) to 19 s (147 k-points, spin-polarised, light settings) on 4 vCPUs, summing to 76 s.", "Our DFT code, r²SCAN+rVV10 single point, 4 runs (spin-polarised, light settings): from 8 s (8 atoms, 147 k-points) to 15 s (16 atoms, 64 k-points) on 16 vCPUs, summing to 49 s.", "Our DFT code, r²SCAN+rVV10 relaxation (8 atoms, 200 k-points, 5 steps): 8 s on 16 vCPUs (AMD EPYC).", "Our DFT code, r²SCAN+rVV10 single point with band energies (8 atoms, 200 k-points, bands at 112 k-points): 11 s on 16 vCPUs (Intel Xeon).", "Our DFT code, r²SCAN+rVV10 single point with density of states (8 atoms, 75 k-points, 600-point k-mesh for the density of states): 17 s on 4 vCPUs (AMD EPYC).", "Our DFT code, r²SCAN+rVV10+SOC single point with density of states (8 atoms, 75 k-points, 600-point k-mesh for the density of states): 18 s on 16 vCPUs (AMD EPYC).", "Together these used 30 vCPU-minutes."]}}